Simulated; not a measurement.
{"formula": "AgIn5S8", "space_group": "F-43m", "property": "Seebeck coefficient against doping and temperature", "of": {"carriers": "holes"}, "method": {"name": "Boltzmann equation at a constant relaxation time, on HSE06's bands with spin–orbit coupling, as our own script fitted them to its levels and r²SCAN's", "program": "The DFT code and BoltzTraP2 26.3.1", "known_error": "In our tests on 16 doped crystals with gaps under 1 eV in r²SCAN, it missed 66 measured coefficients by 20 μV/K in the median, and nine in ten by under 70."}, "notes": ["BoltzTraP2 interpolated the bands from 124 k-points that symmetry leaves distinct, and misses further points near the edges by about 2 meV.", "Each mass is that of one parabolic band with as many holes and the same conductivity or Seebeck coefficient. Those are of the holes alone, and count the undoped crystal's own among them.", "While one sign of carrier conducts, the coefficient depends on how the relaxation time changes with energy, and not on its length. The second set of values has scattering in proportion to the density of states, which in doped crystals missed measurements by more, nearly always falling short, and sometimes had the wrong sign.", "Doping only moves the Fermi level in the static crystal's bands, which is crude at 10²¹ per cm³. Phonon drag and polarons are left out, and whether the crystal can be so doped or so heated isn't calculated.", "The remaining notes are on the crystal's structure and ground state.", "r²SCAN puts Cu's and Ag's filled d levels too high, so such a compound's gap is typically 0.6 to 1.1 eV too narrow, and can close."], "caution": "Some of these results are doubtful; see the notes after them.", "structure": {"cell": {"a": 10.882}, "sites": [["Ag", "4a", 0, 0, 0], ["In", "4c", 0.25, 0.25, 0.25], ["In", "16e", 0.6309, 0.6309, 0.6309], ["S", "16e", 0.3839, 0.3839, 0.3839], ["S", "16e", 0.8676, 0.8676, 0.8676]], "relaxed_in": "r²SCAN", "starting_structure": "a calculated one from the Materials Project"}, "values": {"net_doping_per_cm3": [1e+18, 1e+19, 1e+20, 1e+21], "seebeck_coefficient_microvolt_per_K": {"300 K": [749, 551, 352, 155], "600 K": [791, 595, 396, 195], "900 K": [66, 598, 417, 216]}, "seebeck_coefficient_with_scattering_by_density_of_states_microvolt_per_K": {"300 K": [727, 529, 333, 156], "600 K": [372, 613, 421, 229], "900 K": [-532, -374, 417, 258]}, "conductivity_over_relaxation_time_1e18_per_ohm_m_s": {"300 K": [0.018, 0.18, 1.8, 16], "600 K": [0.014, 0.14, 1.4, 13], "900 K": [0.028, 0.12, 1.2, 11]}, "undoped_seebeck_coefficient_microvolt_per_K": {"600 K": -604, "900 K": -396}, "undoped_seebeck_coefficient_with_scattering_by_density_of_states_microvolt_per_K": {"600 K": -684, "900 K": -427}, "undoped_conductivity_over_relaxation_time_1e18_per_ohm_m_s": {"600 K": 0.0017, "900 K": 0.056}, "undoped_carriers_of_each_sign_per_cm3": {"600 K": 8100000000000000.0, "900 K": 3e+17}, "fermi_level_below_the_valence_band_top_eV": {"300 K": [-0.17, -0.11, -0.05, 0.02], "600 K": [-0.38, -0.27, -0.15, -0.01], "900 K": [-0.6, -0.43, -0.25, -0.06]}, "conductivity_mass_in_electron_masses": {"300 K": [1.6, 1.6, 1.6, 1.7], "600 K": [2.0, 2.0, 2.0, 2.1], "900 K": [2.3, 2.3, 2.4, 2.5]}, "seebeck_mass_in_electron_masses": {"300 K": [7.2, 7.2, 7.2, 6.4], "600 K": [5.1, 5.1, 5.0, 4.6], "900 K": [4.0, 4.0, 4.0, 3.7]}, "highest_power_factor_over_relaxation_time_1e10_W_per_m_K2_s": {"300 K": 41, "600 K": 50, "900 K": 54}, "doping_at_that_power_factor_per_cm3": {"300 K": 7e+20, "600 K": 1e+21, "900 K": 1e+21}, "seebeck_coefficient_at_that_power_factor_microvolt_per_K": {"300 K": 184, "600 K": 195, "900 K": 216}, "gap_of_these_bands_eV": 0.95}, "ground_state": {"method": "r²SCAN", "program": "dft", "energy_above_hull_meV_per_atom": 0, "magnetic_order": "none"}, "notes_on_the_results": {"notes": ["The bands are r²SCAN's, corrected by a fit to HSE06's own levels at 33 k-points. Near the edges the fit misses a point that is left out of it by about 4 meV, on average.", "The bands have a gap of 0.95 eV, against a gap of 0.44 eV in r²SCAN with spin–orbit coupling.", "Within 0.3 eV of their top, the valence bands have maxima at a point near k = (0.43, 0.43, 0.01) (12 valleys), at L (3 valleys, in one spin–orbit branch, 0.05 eV lower) and at Γ (one valley, 0.07 eV lower). Here k is in the reciprocal axes of the conventional cell. Valleys with a barrier of under 15 meV between them count as one. Where the coupling parts the spins, a valley that is named for a point may lie beside it.", "The undoped crystal's own electrons and holes change the coefficient by 10 μV/K or more up to 10¹⁹ per cm³ at 900 K, and the second set's often at heavier doping and lower temperature too. Those values hang on the gap, and on giving electrons and holes the same relaxation time.", "The undoped values hang on the gap, and the coefficient above all on the assumption that electrons and holes have the same relaxation time. At 600 K they hold only for a perfect crystal, since a real one's defects can outnumber so few carriers. At 600 K the coefficient can be tens of μV/K off, since the sums count no state over 18 kT from the Fermi level. At 300 K the gap is too wide for the sums to give them.", "The highest power factor is sought among the dopings of 10¹⁷ to 10²¹ per cm³ that give the coefficient the carriers' own sign, and leave the Fermi level within 0.5 eV of the gap. At 600 and 900 K it is still rising at one of those limits.", "The remaining notes are on the crystal's structure and ground state.", "Learned potentials relaxed some other structures of this formula and put them higher, and DFT didn't calculate them, so one may still be lower."]}, "run_times": {"this_property": ["r²SCAN+SOC single point with band energies, 6 runs (14 atoms, 4×4×4 k-mesh): from 10 s (bands at 10 k-points) to 41 s (bands at 56 k-points) on 16 vCPUs, summing to 2.1 min.", "Gaussian-process model of a hybrid's correction to the bands, 3 runs: 1 s each on 4 vCPUs (AMD EPYC), summing to 3 s.", "HSE06+SOC single point with band energies, 2 runs (14 atoms, 16 k-points, light settings): 2.1 min (bands at 12 k-points) and 2.6 min (bands at 18 k-points) on 16 vCPUs (AMD EPYC).", "BoltzTraP2, band interpolation and Boltzmann transport (14 atoms, 18 bands, 124 irreducible k-points): 5 s on 4 vCPUs (AMD EPYC).", "BoltzTraP2, band interpolation and search for valleys (14 atoms, 18 bands, 124 irreducible k-points): 5 s on 4 vCPUs (AMD EPYC).", "Together these used 1.8 vCPU-hours."]}}